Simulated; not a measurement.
{"formula": "HfPt2Zn", "space_group": "I4/mmm", "property": "Bader charges", "method": {"name": "r²SCAN, with Bader's analysis of the density", "program": "our DFT code", "known_error": "In our tests on over 100 crystals, our DFT code's and VASP's mean charges of an element differed by 0.01 e in the median, and by about 0.3 e at most, in perchlorates, where our DFT code's match a calculation with all the electrons."}, "notes": ["A Bader charge is not an oxidation state: in a salt it's usually smaller, and in an alloy it also counts how the atoms share the space.", "Our own script averages the atoms' charges, and gives any maximum of the density on a bond between two like atoms of a non-metal or metalloid to those atoms.", "Electrons between the atoms, as in an electride, count as an atom's unless the density has a maximum there.", "The values leave out spin–orbit coupling."], "structure": {"cell": {"a": 4.053, "c": 7.736}, "sites": [["Hf", "2a", 0, 0, 0], ["Pt", "4d", 0, 0.5, 0.25], ["Zn", "2b", 0, 0, 0.5]], "relaxed_in": "r²SCAN", "starting_structure": "a calculated one from the Alexandria database"}, "values": {"mean_charges_e": {"Hf": 1.86, "Pt": -1.09, "Zn": 0.32}, "mean_basin_volumes_Å3": {"Hf": 12.0, "Pt": 19.9, "Zn": 11.8}}, "ground_state": {"method": "r²SCAN", "program": "our DFT code", "energy_above_hull_meV_per_atom": 21, "magnetic_order": "none"}, "notes_on_the_results": {"notes": ["The remaining notes are on the crystal's structure and ground state.", "The crystal lies 21 meV per atom above another structure of this formula, one from OQMD in space group Pmmn.", "Spin–orbit coupling takes the ground state's density of states at the Fermi level from 0.09 to 0.06 per eV per atom."]}, "run_times": {"this_property": ["Our DFT code, r²SCAN single point with Bader charges (4 atoms, 3,456 k-points): 59 s on 4 vCPUs (Intel Xeon)."]}}